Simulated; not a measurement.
{"formula": "YRh2", "space_group": "Fd-3m", "property": "the formation energy and the cohesive energy", "method": {"name": "the RPA on formation and cohesion, starting from the crystal as relaxed in r²SCAN", "program": "VASP 6.6.1", "as_run": ["VASP calculated the energy by the RPA, with exact exchange, on r²SCAN's orbitals, for the structure that r²SCAN relaxed, and moved no atom."], "by_quantity": ["formation energy, cohesive energy: RPA"], "in_general": "Exact exchange plus correlation in the random-phase approximation (RPA), on r²SCAN's orbitals, for the relaxed crystal, its elements and most free atoms, without vibrations. It takes metals and magnets. In our tests it missed 41 measured formation enthalpies by 0.05 eV per atom on average, and r²SCAN by 0.07. Twelve light insulators' cohesive energies were 0.1 to 0.4 eV per atom below the measurements in Goldzak et al. (2022). VASP gives the exchange and correlation energies. In a second check, our DFT code repeats them for the crystal and most elements, but no free atom. Our own scripts combine and extrapolate runs with several cutoffs, k-meshes, boxes and frozen cores.", "caveats": ["The error is judged from the changes with the k-mesh and from tests against a second program. The cohesive energy's error also has an allowance for the free atoms, which is largest, and partly a guess, for an open d shell. Both errors leave out the RPA's own error.", "The RPA's orbitals, r²SCAN's and not PBEsol's, were chosen here partly because they matched measured energies and volumes slightly better, in tests that may have included this crystal."]}, "notes": ["VASP calculated the energy by the RPA, with exact exchange, on r²SCAN's orbitals, for the structure that r²SCAN relaxed, and moved no atom.", "The error is judged from the changes with the k-mesh and from tests against a second program. The cohesive energy's error also has an allowance for the free atoms, which is largest, and partly a guess, for an open d shell. Both errors leave out the RPA's own error. Between two forms of one formula the elements cancel, which usually leaves an error of 0.01 to 0.025 eV per atom. The calculations went as far as 64 k-points for YRh₂."], "structure": {"origin_choice": 2, "cell": {"a": 7.499}, "sites": [["Y", "8a", 0.125, 0.125, 0.125], ["Rh", "16d", 0.5, 0.5, 0.5]], "relaxed_in": "r²SCAN", "starting_structure": "a measured one from the Crystallography Open Database"}, "values": {"formation_energy_by_the_RPA_in_eV_per_atom": -0.72, "cohesive_energy_by_the_RPA_in_eV_per_atom": 5.91}, "notes_on_the_results": {"notes": ["Formation energy by the RPA: −0.72 ± 0.04 eV per atom, from hcp Y (space group P6_3/mmc) and fcc Rh (space group Fm-3m), whose energies were found beforehand. Solid Y and Rh are as r²SCAN+rVV10 relaxed them.", "r²SCAN itself gives a formation energy of −0.774 eV per atom. From the RPA's forms of the elements, without the false moments that it gives metallic Y, it would give about −0.79.", "Cohesive energy by the RPA: 5.91 ± 0.20 eV per atom, from free atoms, without zero-point motion. For comparison, it gives 4.3 ± 0.3 for hcp Y and 5.7 ± 0.3 for fcc Rh, in eV per atom.", "r²SCAN itself gives a cohesive energy of 5.77 eV per atom. On the same structure as the RPA, exact exchange alone gives 0.0 eV per atom."], "on_the_method": {"uncertainty_of_the_calculation": {"formation energy": "0.04 eV per atom", "cohesive energy": "0.2 eV per atom"}}}, "run_times": {"this_calculation": ["Choice of k-meshes: 1 s on 4 vCPUs (AMD EPYC).", "VASP, r²SCAN ground state (6 atoms, 12×12×12 k-mesh): 2.0 min on 16 vCPUs (AMD EPYC).", "VASP, RPA@r²SCAN total energy with its ground state (6 atoms, 3×3×3 k-mesh, 460 eV cutoff, all bands, 307 eV response cutoff): 40 min on 32 vCPUs (AMD EPYC).", "VASP, RPA@r²SCAN total energy at reduced cutoffs with its ground state, 2 runs (6 atoms, 380 eV cutoff, bands to 207 eV, 141 eV response cutoff): 5.2 min (3×3×3 k-mesh) and 11 min (32 k-points) on 16 vCPUs (AMD EPYC).", "VASP, RPA@r²SCAN total energy at reduced cutoffs with its ground state (6 atoms, 4×4×4 k-mesh, 380 eV cutoff, bands to 207 eV, 141 eV response cutoff): 10 min on 32 vCPUs (AMD EPYC).", "Together these used 32 vCPU-hours."]}}